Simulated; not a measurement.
{"formula": "K2Na3OsO6", "space_group": "C2/m", "property": "refractive index and optical absorption", "method": {"name": "r²SCAN by independent particles, moved to HSE06's gap, without excitons, local fields, phonons or spin–orbit coupling", "program": "dft", "known_error": "We have no test on magnets, and in our tests on 54 other crystals with direct gaps over 1.2 eV, it missed the refractive index measured below the gap by 3% on average."}, "notes": ["Spin–orbit coupling, which is left out, may change the gap and this spectrum.", "The onsets share the error of HSE06's gap. In our one test on a magnet of a 4d or 5d metal HSE06's gap was about 2 eV wider than the measured one, and in 44 magnetic insulators of 3d metals it missed by 0.7 eV on average.", "The remaining notes are on the crystal's structure and ground state.", "The magnetic orders were compared without spin–orbit coupling, which is strong on Os, and can change which is lowest.", "r²SCAN can choose the wrong magnetic order, or give one to a crystal that really has none."], "caution": "Some of these results are doubtful; see the notes after them.", "values": {"refractive_index_at_long_wavelengths": 2.16, "electronic_permittivity": 4.65, "refractive_index_at_589_nm": 1.98, "refractive_index_at_589_nm_by_polarisation": {"along b": 1.65, "at 19° from a": 2.01, "at 42° from c": 2.25}, "birefringence_at_long_wavelengths": 0.195, "birefringence_at_589_nm": 0.604, "abbe_number": null, "onset_of_direct_absorption_at_1_per_μm_eV": 1.51, "onset_above_band_gap_eV": 0.05, "onset_of_direct_absorption_at_10_per_μm_eV": 1.51, "direct_absorption_at_589_nm_per_μm": 0.42, "efficiency_of_an_ideal_solar_cell_0.5_μm_thick_by_direct_absorption_percent": 18.4}, "structure": {"cell": {"a": 6.147, "b": 10.796, "c": 5.583, "beta": 112.29}, "sites": [["K", "4g", 0, 0.1699, 0], ["Na", "2c", 0, 0, 0.5], ["Na", "4h", 0, 0.3484, 0.5], ["Os", "2b", 0, 0.5, 0], ["O", "4i", 0.3164, 0, 0.1972], ["O", "8j", 0.1984, 0.3751, 0.2261]], "relaxed_in": "r²SCAN", "starting_structure": "a calculated one from the Alexandria database"}, "ground_state": {"method": "r²SCAN", "program": "dft", "energy_above_hull_meV_per_atom": 47, "magnetic_order": "antiferromagnetic"}, "notes_on_the_results": {"notes": ["Every transition is moved up by 1.21 eV, which makes the least direct gap 1.51 eV, as in HSE06. The band gap in HSE06 is 1.46 eV, and without phonons nothing is absorbed between the two.", "The transition across r²SCAN's least direct gap is weak: its Kane energy 2|p|²/m is 0.02 eV, as a mean over polarisations. No transition at that point up to 3.0 eV higher has a mean Kane energy of 1 eV. But absorption is strong just above that gap, so the transition across the least direct gap doesn't describe the edge.", "The polarisations' onsets lie close together: their spread, from where one reaches 1 per μm to where all do, is 0.03 eV.", "Up to 9 eV, the mean ε₂, smoothed by 0.1 eV, has peaks of 0.94 at 2.4 eV, 9.9 at 4.2 eV, 2.7 at 5.6 eV and 2.6 at 7.4 eV.", "Light of 589 nm lies above the direct gap, so the index there is the real part of a complex one, which we haven't tested and which can change fast with the wavelength. The mean index rises by 0.2037 from 656 to 486 nm, for an Abbe number of 4.9, which doesn't count, since the crystal absorbs at or near those wavelengths.", "Sunlight (AM1.5G) offers 30.6 mA/cm² above the band gap of 1.46 eV, of which a film 500 nm thick on a mirror, with no reflection at its front, absorbs 17.4 by direct transitions. With only the radiative loss of a perfect absorber with that gap, a film's efficiency would be 18.4%. That is as uncertain as the absorption near the edge.", "The shift exceeds the gap that it corrects, so the strength of the absorption near the edge is uncertain. Where that absorption is strong, the index is uncertain too, even at long wavelengths. In a magnet one shift for all transitions is crude, and those within an ion's own shell, which colour many such crystals, are missing. If p, d or f levels of Os form a band edge, spin–orbit coupling mixes them, which can brighten a weak or forbidden transition, though not one that parity forbids.", "HSE06 can hold up moments and open a false gap in a compound of a 4d or 5d metal that is really a metal, as many ruthenates and molybdates are.", "The remaining notes are on the crystal's structure and ground state.", "Without a U, the gap in r²SCAN of a compound with moments on an open d shell can be several times too narrow."]}, "run_times": {"this_property": ["HSE06 single point with band energies (24 atoms, 24 k-points, bands at 8 k-points, spin-polarised): 58 s on 16 vCPUs (Intel Xeon).", "r²SCAN single point with independent-particle optics (24 atoms, 320 k-points, 180 bands, k·p interpolation between the k-points, spin-polarised): 2.6 min on 16 vCPUs (Intel Xeon).", "r²SCAN single point with independent-particle optics (24 atoms, 320 k-points, 1 k-point for the optics, 38 empty bands, spin-polarised): 1.9 min on 16 vCPUs (Intel Xeon).", "Together these used 89 vCPU-minutes."]}}